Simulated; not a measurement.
{"title": "Selective deposition: binding and first reactions of Mo(CO)₆ [hexacarbonylmolybdenum] on aminated monoclinic HfO₂(001), with 3.8 bridging NH₂ and 3.8 bridging OH per nm²", "notation": "A star marks what is bound to the surface. CO is carbonyl.", "series": [{"series": "Selective deposition: Mo(CO)₆ [hexacarbonylmolybdenum] on each surface", "what_changes": "the surface"}, {"series": "Selective deposition: each precursor on aminated monoclinic HfO₂(001), with 3.8 bridging NH₂ and 3.8 bridging OH per nm²", "what_changes": "the precursor"}], "method": {"slab": "The slab was cut from the bulk crystal, with 4 trilayers, of which the lowest is held. NH₃ was split on it, at places that were sought with the learned potential PET-MAD and ranked in r²SCAN+rVV10. Its back has the same ending, which is held too. For this record DFT relaxed all but the 40 held atoms of the slab's 128 (Hf₃₂N₈H₂₄O₆₄), in a periodic cell of 10.18 by 10.37 Å at 90° (1.06 nm²) that is 32.5 Å high.", "dft": "Plane-wave PAW DFT, with a cutoff of 540 eV (around which the plane waves fade out), the Γ point alone, Gaussian smearing of 0.01 eV and a dipole correction. Each gas is one molecule in a box, at the same cutoff. Structures were converged on r²SCAN+rVV10's own forces, to 0.03 eV/Å unless a doubt says otherwise, by our optimiser, in which a learned potential only chooses the next point. Each energy is then a single point with a search for lower electronic states, magnetic ones included. The values in HSE06-D3(BJ), optB88-vdW, rev-vdW-DF2 and ωB97M-V are such single points on r²SCAN+rVV10's structures, and not those methods' own minima or saddles.", "search_for_poses": "Poses of the whole molecule were proposed by the learned potential PET-MAD-S 1.6.0 and another learned potential, from 240 starts and by brief heating. DFT relaxed 6 of the lowest. The bound state is the lowest that stayed whole, of those and of the reactions' own starts, and a lower one may exist.", "search_for_reactions": "The sorts of reaction were chosen by rule, from the molecule's groups and the face's sites. Each was searched with the potential PET-MAD (PET-MAD-S 1.6, learned from r²SCAN without spin), with D3(BJ) added, from many docked starts at a few sites of each kind and from the lowest poses, by climbing from half-made bonds and by driving them. A second search with a learned potential proposed further paths. DFT followed the likeliest paths of the likeliest sorts, going by their tops and by how firmly their products are held. A product is its own path's, and a lower one may lie at another site. A saddle has a negative curvature in DFT, and was followed down on both sides. No barrier was searched for between the gas, the bound state and a path's own start. A lower path, or another reaction altogether, may exist.", "warnings": "The optimiser's points go through the program's interface for dynamics, which can warn of a trajectory's energy whenever the search jumps to an unrelated structure. A real change of electronic state at a given structure shows against its single point, and is then listed as a doubt.", "states": "All of these are r²SCAN+rVV10's, unless a key names another method. An atom's number is its place in the cell, and a bonded neighbour is any atom within about 1.3 times the sum of the covalent radii, which at a saddle can be a mere contact. Energies count from the surface before the step, with any arriving gas far away. An imaginary wavenumber is from DFT's curvature along a direction that the optimiser's model gave, so its size is a lower limit. A slab's gap and edges are those of the whole thin slab at its k-points, surface states and underside included, so they aren't the material's own. Where a molecule has no bound empty level, its LUMO is a state of its box. The dipole is the whole cell's, and is positive where its positive end is on top. Lists of vibrations hold the other atoms still, and so can give a smaller imaginary one. Positions are those of the molecule and the atoms that hold it, with the vacuum along +z."}, "known_errors": ["This method's transition states missed our check against measurements: r²SCAN+rVV10 put 18 of 19, mostly of small molecules on silicon and metals, lower against the gas than experiments do, and was off by 0.38 eV on average (76% of their mean size, or 3.7 decades in a rate at 250 °C), and rev-vdW-DF2 by 0.30 eV (59%). A second check judged r²SCAN+rVV10's mean errors by pass marks that we fixed beforehand. Its measurements are mostly of small molecules, and its desorptions mostly of weakly bound ones, near 200 K. The 55 free-energy barriers to desorption from metals were 22% off, mostly too high, which passes, but is no better than guessing one value for all (rev-vdW-DF2 was 30% off, mostly too low, and misses). Without Au and Ag r²SCAN+rVV10's error is 32%, which would miss. The 31 on bare oxides and graphite were 18% off, which passes (rev-vdW-DF2 was 29% off, and misses). The 20 prefactors of desorption were 1.5 decades off, mostly too high, which only just passes, but is no better than guessing one value for all. The 16 free-energy barriers to a first reaction on metals were 26% off, mostly too low, which misses (rev-vdW-DF2 was 26% off, mostly too low, and misses). The 14 free-energy barriers to a layer's decomposition on metals were 51% off, mostly too high, which misses, and is no better than guessing one value for all (rev-vdW-DF2 was 50% off, and misses). The worst was four times too high, in a perfect layer that left its fragments no free site, and 3 more layers gave no value. The 10 chances that a precursor reacts at a collision were 4.2 decades off, too high in 8, which misses, and is no better than guessing one value for all (rev-vdW-DF2 was 4.0 decades off, too high in 8, and misses). About half of those references are our estimates from the dose that saturates a face, whereas the calculation is for its best site. The 12 chances that H₂ or CH₄ reacts at a collision with a metal were 1.6 decades off, too high in 12, which passes (rev-vdW-DF2 was 1.0 decades off, too high in 10, and passes). The 43 full layers' densities were 27% off, which misses. On metals the outcome was right for 42 of 43 molecules that react on heating, and 18 of 27 that leave whole, which misses. Another 5 of its slowest cases hadn't ended. No rate was checked for a precursor of Mo, Ru or Hf, on a native oxide, or for any precursor on a layer.", "In r²SCAN+rVV10, 39 bound states moved by 0.02 eV on average (1% of the binding), and by 0.2 eV at most. The tops of 34 fastest reactions moved by 0.11 eV (11% of the barrier): four were lower by 0.1 to 0.5 eV, and three were higher, the worst by 0.8 and 1.2 eV. Once a slower reaction's top fell by 0.5 eV, which made it the fastest. Both searches share their potentials and their rules for sites, so they can miss the same path.", "Outside the rates, energies are electronic ones, extrapolated to no smearing, with no zero-point, thermal or entropy terms and no spin–orbit coupling. They hold for this slab and coverage, and the slab's size wasn't varied for this case.", "The face is one ideal slab, without steps, defects or impurities other than any that its description names, and it carries one such molecule in each cell.", "These are calculated steps on ideal slabs, and no forecast of whether or where a film grows, even where the methods agree. A rule that we built on such steps called 22 of 50 published cases of selective deposition rightly (44%), where always saying “no selectivity” gets 25.", "The nitrided HfO₂ slab isn't in its lowest form. The values here count from the slab as it was prepared, unless they say otherwise. We didn't test whether a state has taken a lower form."], "binding": {"value": {"quantity": "adsorption energy, which is negative where it binds. With its sign turned it's the barrier to desorption, if none lies in the way of adsorption", "eV": {"r²SCAN+rVV10": -0.64, "HSE06-D3(BJ)": -0.76, "optB88-vdW": -0.66, "rev-vdW-DF2": -0.43, "ωB97M-V": -0.7}, "agreement": "The slab's 5 methods with dispersion agree on the sign, and span 0.33 eV, or 52% of r²SCAN+rVV10's value."}, "relaxed_poses_above_the_lowest_in_r²SCAN+rVV10_eV": "0.00, 0.00, 0.03, 0.04, 0.05, 0.27 (it reacted). These are the relaxations' own energies, before any search for a lower magnetic state.", "held_by": "no bond or hydrogen bond, going by distances", "shortest_distances_Å": {"its O to the face's Hf": 3.01}, "states": {"the surface alone": {"bonded_neighbours_Å": {"Hf103": "O113 1.98, O90 2.05, O93 2.06, O105 2.14, O85 2.20, N118 2.20", "Hf104": "O115 1.98, O92 2.05, O96 2.06, O108 2.14, O87 2.20, N120 2.20"}, "bader_charges_e": {"Hf103": 2.66, "Hf104": 2.66}, "gap_eV": {"r²SCAN+rVV10": 4.27, "HSE06-D3(BJ)": 5.37}, "band_edges_from_the_vacuum_eV": {"r²SCAN+rVV10": {"highest_filled": -6.02, "lowest_empty": -1.75}, "HSE06-D3(BJ)": {"highest_filled": -6.7, "lowest_empty": -1.33}}, "dipole_e_Å": -0.01}, "the free molecule": {"bonded_neighbours_Å": {"Mo129": "C138 2.05, C130 2.05, C136 2.05, C134 2.05, C132 2.05, C140 2.05", "O131": "C130 1.14", "O137": "C136 1.14"}, "bader_charges_e": {"Mo129": 1.45, "O131": -1.18, "O137": -1.18}, "homo_lumo_gap_eV": {"r²SCAN+rVV10": 3.91, "HSE06-D3(BJ)": 4.64}}, "the bound molecule": {"bonded_neighbours_Å": {"Hf103": "O113 1.98, O90 2.06, O93 2.07, O105 2.15, O85 2.21, N118 2.20", "Hf104": "O115 1.99, O92 2.05, O96 2.06, O108 2.14, O87 2.20, N120 2.21", "Mo129": "C130 2.05, C136 2.05, C138 2.05, C134 2.05, C140 2.06, C132 2.06", "O131": "C130 1.14", "O137": "C136 1.14"}, "bader_charges_e": {"Hf103": 2.67, "Hf104": 2.66, "Mo129": 1.46, "O131": -1.21, "O137": -1.21, "sum over the atoms from the gas": -0.03}, "gap_eV": {"r²SCAN+rVV10": 3.16, "HSE06-D3(BJ)": 4.27}, "dipole_e_Å": 0.07}}, "vibrations": {"method": "r²SCAN+rVV10, harmonic, with imaginary wavenumbers written as negative", "moving_atoms": "C6MoO6", "zero_point_energy_less_the_reactants_eV": 0.02, "wavenumbers_per_cm": [2159, 2072, 2058, 2037, 2031, 2007, 620, 619, 615, 531, 525, 524, 486, 484, 482, 423, 409, 406, 390, 387, 386, 342, 341, 337, 130, 109, 98, 91, 80, 77, 70, 64, 61, 39, 37, 37, 16, 13, 12]}, "positions_Å": "O85 2.71 6.46 14.62; O87 7.80 6.46 14.61; O90 3.19 3.95 14.91; O92 8.28 3.94 14.90; O93 4.96 7.00 15.75; O96 10.04 7.01 15.75; Hf103 3.75 5.41 16.25; Hf104 8.84 5.40 16.23; O105 5.61 4.44 16.67; O108 10.70 4.44 16.69; O113 2.28 6.40 17.13; O115 7.38 6.40 17.13; N118 2.98 3.82 17.57; N120 8.06 3.81 17.56; Mo129 7.17 6.30 21.10; C130 5.76 6.34 19.61; O131 4.90 6.38 18.85; C132 7.13 4.24 21.09; O133 7.10 3.10 21.07; C134 5.64 6.33 22.46; O135 4.79 6.36 23.22; C136 8.74 6.28 19.77; O137 9.65 6.29 19.08; C138 7.22 8.35 21.07; O139 7.24 9.49 21.04; C140 8.52 6.27 22.65; O141 9.25 6.25 23.52"}, "reactions": [{"sort": "loss of its CO to the gas", "equation": "Mo(CO)₆ → Mo(CO)₅* + CO", "reacting_bonds": {"where_the_path's_search_began": "at an O atom bonded to two Hf", "bonds_to_form": ["Mo129–O115"], "bonds_to_break": ["Mo129–C132"]}, "outcome": "One saddle was found on the path.", "values": [{"quantity": "barrier, from the bound molecule to the highest saddle", "eV": {"r²SCAN+rVV10": 1.3, "HSE06-D3(BJ)": 1.33, "optB88-vdW": 1.3, "rev-vdW-DF2": 1.35, "ωB97M-V": 1.3}, "agreement": "The slab's 5 methods with dispersion span 0.05 eV, or 4% of r²SCAN+rVV10's value."}, {"quantity": "energy of the highest saddle, from the reactants apart", "eV": {"r²SCAN+rVV10": 0.66, "HSE06-D3(BJ)": 0.57, "optB88-vdW": 0.64, "rev-vdW-DF2": 0.92, "ωB97M-V": 0.6}, "agreement": "The slab's 5 methods with dispersion agree on the sign, and span 0.35 eV, or 53% of r²SCAN+rVV10's value."}, {"quantity": "reaction energy with all the products on the surface, from the reactants apart", "eV": {"r²SCAN+rVV10": 0.07, "HSE06-D3(BJ)": -0.02, "optB88-vdW": 0.12, "rev-vdW-DF2": 0.4, "ωB97M-V": 0.06}, "agreement": "The slab's 5 methods with dispersion lie on both sides of zero, and span 0.42 eV, about a value near zero."}, {"quantity": "reaction energy with the by-product in the gas, from the reactants apart", "eV": {"r²SCAN+rVV10": 0.4, "HSE06-D3(BJ)": 0.17, "optB88-vdW": 0.39, "rev-vdW-DF2": 0.61, "ωB97M-V": 0.28}, "agreement": "The slab's 5 methods with dispersion agree on the sign, and span 0.44 eV, or 110% of r²SCAN+rVV10's value."}, {"quantity": "desorption energy of the by-product, which includes the surface's relaxation afterwards, with no barrier searched for", "eV": {"r²SCAN+rVV10": 0.34, "HSE06-D3(BJ)": 0.19, "optB88-vdW": 0.27, "rev-vdW-DF2": 0.21, "ωB97M-V": 0.22}, "agreement": "The slab's 5 methods with dispersion agree on the sign, and span 0.15 eV, or 44% of r²SCAN+rVV10's value."}], "states": [{"state": "the path's start", "is": "a minimum", "energy_eV": -0.64, "lengths_Å": {"Mo129–O115": 3.98, "Mo129–C132": 2.06}, "bonded_neighbours_Å": {"O115": "Hf104 1.99, Hf98 2.02", "Mo129": "C140 2.05, C134 2.05, C138 2.05, C132 2.06, C130 2.06, C136 2.06", "C132": "O133 1.14, Mo129 2.06"}, "bader_charges_e": {"O115": -1.29, "Mo129": 1.46, "C132": 0.95, "sum over the atoms from the gas": -0.03}, "gap_eV": {"r²SCAN+rVV10": 3.15, "HSE06-D3(BJ)": 4.26}, "dipole_e_Å": 0.07}, {"state": "the saddle", "is": "a saddle", "energy_eV": 0.66, "lengths_Å": {"Mo129–O115": 3.13, "Mo129–C132": 2.89}, "angles_deg": {"C132–Mo129–O115": 64}, "imaginary_wavenumber_per_cm": 127, "bonded_neighbours_Å": {"O115": "Hf104 2.01, Hf98 2.04", "Mo129": "C138 1.94, C140 2.02, C134 2.04, C136 2.05, C130 2.06", "C132": "O133 1.13"}, "bader_charges_e": {"O115": -1.3, "Mo129": 1.43, "C132": 1.1}, "gap_eV": {"r²SCAN+rVV10": 2.43, "HSE06-D3(BJ)": 3.15}, "dipole_e_Å": -0.34, "other_bonds_since_the_reactants": "Hf103–O141 formed"}, {"state": "the path's end", "is": "a minimum", "energy_eV": 0.07, "lengths_Å": {"Mo129–O115": 2.41, "Mo129–C132": 3.59}, "bonded_neighbours_Å": {"O115": "Hf104 2.07, Hf98 2.09, Mo129 2.41", "Mo129": "C138 1.95, C130 2.04, C134 2.04, C136 2.04, C140 2.04, O115 2.41", "C132": "O133 1.13, Hf104 2.55"}, "bader_charges_e": {"O115": -1.34, "Mo129": 1.47, "C132": 1.13}, "gap_eV": {"r²SCAN+rVV10": 2.77, "HSE06-D3(BJ)": 3.5}, "dipole_e_Å": -0.66, "other_bonds_since_the_reactants": "Hf104–C132 formed"}, {"state": "the surface after the step", "is": "a minimum", "lengths_Å": {"Mo129–O115": 2.39}, "bonded_neighbours_Å": {"O115": "Hf104 2.02, Hf98 2.11, Mo129 2.39", "Mo129": "C138 1.96, C130 2.04, C134 2.04, C140 2.05, C136 2.05, O115 2.39"}, "bader_charges_e": {"O115": -1.33, "Mo129": 1.47}, "gap_eV": {"r²SCAN+rVV10": 2.83, "HSE06-D3(BJ)": 3.55}, "band_edges_from_the_vacuum_eV": {"r²SCAN+rVV10": {"highest_filled": -6.26, "lowest_empty": -3.42}, "HSE06-D3(BJ)": {"highest_filled": -6.62, "lowest_empty": -3.07}}, "dipole_e_Å": -0.78}, {"state": "the leaving gas", "is": "a molecule of CO", "bonded_neighbours_Å": {"C132": "O133 1.13"}, "bader_charges_e": {"C132": 1.21}, "homo_lumo_gap_eV": {"r²SCAN+rVV10": 7.82, "HSE06-D3(BJ)": 9.19}}], "vibrations_at_its_top": {"method": "r²SCAN+rVV10, harmonic, with imaginary wavenumbers written as negative", "moving_atoms": "C6MoO6", "zero_point_energy_less_the_reactants_eV": -0.02, "wavenumbers_per_cm": [2144, 2111, 2049, 2006, 2005, 1959, 640, 609, 606, 567, 549, 541, 500, 484, 442, 410, 389, 386, 382, 377, 342, 206, 195, 140, 120, 109, 100, 88, 84, 80, 71, 66, 63, 56, 37, 32, 27, 19, -126]}, "positions_Å": {"the saddle": "Hf98 6.76 7.95 15.99; Hf103 3.74 5.41 16.27; Hf104 8.83 5.40 16.25; O115 7.37 6.41 17.18; Mo129 7.25 6.61 20.30; C130 8.82 7.33 21.42; O131 9.61 7.77 22.12; C132 9.83 5.95 19.17; O133 10.72 5.50 19.70; C134 6.56 8.53 20.19; O135 6.07 9.56 20.25; C136 7.70 4.65 20.73; O137 7.87 3.58 21.09; C138 6.24 6.53 21.95; O139 5.64 6.47 22.93; C140 5.58 6.17 19.26; O141 4.58 6.07 18.69", "the surface after the step": "Hf98 6.76 7.96 16.00; Hf104 8.84 5.38 16.24; O115 7.44 6.42 17.27; Mo129 7.37 6.43 19.66; C130 8.78 7.85 20.09; O131 9.55 8.59 20.49; C134 5.92 7.87 19.70; O135 5.14 8.69 19.88; C136 8.92 5.12 19.92; O137 9.81 4.45 20.19; C138 7.17 6.37 21.60; O139 7.03 6.32 22.74; C140 5.95 4.96 19.71; O141 5.17 4.15 19.95"}}, {"sort": "a reaction in which its C bonds to the face's O", "equation": "Mo(CO)₆ → MoC₆O₆*, with new covalent bonds", "reacting_bonds": {"where_the_path's_search_began": "as in a pose that reacted while it was relaxed", "bonds_to_form": ["C130–O113"], "pairs_that_the_search_drew_together": ["O131–Hf103", "O135–Hf104"]}, "outcome": "One saddle was found on the path.", "values": [{"quantity": "barrier, from the bound molecule to the highest saddle", "eV": {"r²SCAN+rVV10": 0.53, "HSE06-D3(BJ)": 0.66, "optB88-vdW": 0.63, "rev-vdW-DF2": 0.61, "ωB97M-V": 0.73}, "agreement": "The slab's 5 methods with dispersion span 0.20 eV, or 38% of r²SCAN+rVV10's value."}, {"quantity": "energy of the highest saddle, from the reactants apart", "eV": {"r²SCAN+rVV10": -0.11, "HSE06-D3(BJ)": -0.1, "optB88-vdW": -0.03, "rev-vdW-DF2": 0.19, "ωB97M-V": 0.03}, "agreement": "The slab's 5 methods with dispersion disagree on the sign, and span 0.30 eV, or 273% of r²SCAN+rVV10's value."}, {"quantity": "reaction energy with all the products on the surface, from the reactants apart", "eV": {"r²SCAN+rVV10": -0.37, "HSE06-D3(BJ)": -0.45, "optB88-vdW": -0.16, "rev-vdW-DF2": 0.0, "ωB97M-V": -0.24}, "agreement": "The slab's 5 methods with dispersion span 0.45 eV, or 122% of r²SCAN+rVV10's value."}], "states": [{"state": "the saddle", "is": "a saddle", "energy_eV": -0.11, "lengths_Å": {"C130–O113": 1.84, "O131–Hf103": 2.46, "O135–Hf104": 2.55}, "imaginary_wavenumber_per_cm": 252, "bonded_neighbours_Å": {"Hf103": "O90 2.05, O93 2.06, O113 2.08, O105 2.09, O85 2.21, O131 2.46, N118 2.21, C130 2.86", "Hf104": "O115 1.98, O92 2.07, O96 2.08, O108 2.16, O87 2.22, O135 2.55, N120 2.21", "O113": "Hf103 2.08, Hf100 2.10", "C130": "O131 1.19, Mo129 2.16, Hf103 2.86", "O131": "C130 1.19, Hf103 2.46", "O135": "C134 1.16, Hf104 2.55"}, "bader_charges_e": {"Hf103": 2.69, "Hf104": 2.68, "O113": -1.2, "C130": 0.99, "O131": -1.28, "O135": -1.25, "sum over the atoms from the gas": -0.25}, "gap_eV": {"r²SCAN+rVV10": 3.36, "HSE06-D3(BJ)": 4.1}, "dipole_e_Å": -0.33}, {"state": "the path's end", "is": "a minimum", "energy_eV": -0.37, "lengths_Å": {"C130–O113": 1.41, "O131–Hf103": 2.26, "O135–Hf104": 2.44}, "bonded_neighbours_Å": {"Hf103": "O105 2.06, O93 2.06, O90 2.08, O113 2.21, O85 2.22, O131 2.26, N118 2.22, C130 2.71", "Hf104": "O115 1.99, O92 2.08, O96 2.09, O108 2.16, O87 2.23, O135 2.44, N120 2.21", "O113": "C130 1.41, Hf100 2.19, Hf103 2.21", "C130": "O131 1.26, O113 1.41, Mo129 2.20, Hf103 2.71", "O131": "C130 1.26, Hf103 2.26", "O135": "C134 1.17, Hf104 2.44"}, "bader_charges_e": {"Hf103": 2.7, "Hf104": 2.69, "O113": -1.27, "C130": 1.12, "O131": -1.27, "O135": -1.27, "sum over the atoms from the gas": -0.26}, "gap_eV": {"r²SCAN+rVV10": 3.21, "HSE06-D3(BJ)": 3.95}, "dipole_e_Å": -0.65, "other_bonds_since_the_reactants": "Hf103–C130 formed"}]}], "rates": {"about": "Rates are by transition-state theory, from each named method's energies on r²SCAN+rVV10's structures, with a value for each temperature. The spread is the range of the methods' logarithms. rev-vdW-DF2 and optB88-vdW are close kin, so their agreement shows little. Gases are ideal, with their translation, rigid rotation, symmetry number and spin. Calculated vibrations are r²SCAN+rVV10's harmonic ones, of the whole molecule and of the surface's light atoms that it engages. A small imaginary one counts as real, and any under 50 cm⁻¹ is raised to that. Estimated vibrations come from a rule of ours, which turns a gas's rigid motions into soft vibrations and is fitted to calculated ones, so their prefactors are only typical ones. On 919 calculated states, most of them outside that fit, it misses the free energy's thermal part by 12% on average (about 13-fold in a rate at 280 °C), and by far more with bulky ligands, so it's shifted to match a like calculated state where there is one. Every site is taken to cover 0.2 nm², to match the calculated one, to ignore its neighbours and to trap each molecule that strikes it while it's empty. Desorption follows from that by detailed balance. “At once” marks a constant over kT/h, about 10¹³ s⁻¹, where this theory fails and no spread is given. A reaction's rate is how fast an unreacted site is converted for good, if that were its only reaction. A product can fall back until its by-product leaves, or until a further step uses it up, which is assumed to take a second. Only the time that a site spends unreacted is counted, so a rate can exceed that step's. The rate includes the wait for a molecule, so it can't exceed the collisions, and methods that all reach that limit may still differ on the barrier. Tunnelling, other conformers and a weakly bound molecule's free gliding are left out, so the spread isn't the whole error. These are single steps on an ideal face, and not rates of growth.", "celsius": [150, 250, 350, 450], "gas_pressure_Pa": 10, "log10_collisions_with_a_site_per_second": [4.2, 4.2, 4.1, 4.1], "the_whole_molecule": {"vibrations": "calculated", "entropy_of_adsorption_J_per_mol_K_at_250_C_and_1_bar": -172, "desorption": {"log10_prefactor_per_second_at_250_C": 16.9, "arrhenius_activation_energy_eV_at_250_C": {"r²SCAN+rVV10": 0.53, "optB88-vdW": 0.55, "HSE06-D3(BJ)": 0.65, "ωB97M-V": 0.59}, "log10_rate_constant_per_second": {"r²SCAN+rVV10": [10.6, 11.8, 12.6, "at once"], "rev-vdW-DF2": ["at once", "at once", "at once", "at once"], "optB88-vdW": [10.3, 11.6, 12.5, 13.0], "HSE06-D3(BJ)": [9.2, 10.7, 11.7, 12.4], "ωB97M-V": [9.8, 11.2, 12.1, 12.7]}}, "log10_share_of_sites_taken_if_it_did_not_react": {"r²SCAN+rVV10": [-6.4, -7.7, -8.5, -9.1], "rev-vdW-DF2": [-8.9, -9.7, -10.2, -10.6], "optB88-vdW": [-6.1, -7.5, -8.3, -9.0], "HSE06-D3(BJ)": [-5.0, -6.5, -7.5, -8.3], "ωB97M-V": [-5.6, -7.1, -8.0, -8.7], "spread": [3.9, 3.2, 2.7, 2.3]}}, "reactions": [{"equation": "Mo(CO)₆ → Mo(CO)₅* + CO", "vibrations": "calculated", "over_its_transition_state_from_the_bound_molecule": {"log10_prefactor_per_second_at_250_C": 13.0, "arrhenius_activation_energy_eV_at_250_C": {"r²SCAN+rVV10": 1.28, "rev-vdW-DF2": 1.34, "optB88-vdW": 1.28, "HSE06-D3(BJ)": 1.32, "ωB97M-V": 1.29}, "log10_rate_constant_per_second": {"r²SCAN+rVV10": [-2.3, 0.6, 2.6, 4.1], "rev-vdW-DF2": [-2.9, 0.1, 2.2, 3.7], "optB88-vdW": [-2.3, 0.6, 2.6, 4.1], "HSE06-D3(BJ)": [-2.7, 0.3, 2.4, 3.8], "ωB97M-V": [-2.3, 0.6, 2.6, 4.0], "spread": [0.6, 0.5, 0.4, 0.4]}}, "log10_reverse_rate_constant_per_second": {"r²SCAN+rVV10": [6.5, 7.8, 8.7, 9.4], "rev-vdW-DF2": [7.3, 8.5, 9.3, 9.8], "optB88-vdW": [7.4, 8.6, 9.3, 9.9], "HSE06-D3(BJ)": [6.4, 7.8, 8.7, 9.3], "ωB97M-V": [7.1, 8.3, 9.2, 9.8], "spread": [1.0, 0.8, 0.6, 0.6]}, "desorption_of_its_by_product": "at once", "log10_chance_that_a_colliding_molecule_reacts_before_it_leaves": {"r²SCAN+rVV10": [-12.9, -11.2, -10.0, -9.1], "rev-vdW-DF2": [-16.0, -13.8, -12.2, -11.0], "optB88-vdW": [-12.6, -11.0, -9.8, -9.0], "HSE06-D3(BJ)": [-11.8, -10.4, -9.3, -8.5], "ωB97M-V": [-12.1, -10.6, -9.5, -8.7], "spread": [4.2, 3.4, 2.9, 2.5]}, "log10_rate_per_site_per_second_if_it_were_the_only_reaction": {"r²SCAN+rVV10": [-8.7, -7.0, -5.9, -5.0], "rev-vdW-DF2": [-11.8, -9.6, -8.0, -6.9], "optB88-vdW": [-8.4, -6.8, -5.7, -4.9], "HSE06-D3(BJ)": [-7.6, -6.2, -5.2, -4.4], "ωB97M-V": [-8.0, -6.4, -5.4, -4.6], "spread": [4.2, 3.4, 2.8, 2.5]}}, {"equation": "Mo(CO)₆ → MoC₆O₆*, with new covalent bonds", "note": "By r²SCAN+rVV10 at 150 °C its product mostly falls back, so its rate rests on the assumed further step, and would be higher if that is quicker.", "vibrations": "calculated and estimated", "over_its_transition_state_from_the_bound_molecule": {"log10_prefactor_per_second_at_250_C": 11.6, "log10_rate_constant_per_second": {"r²SCAN+rVV10": [5.5, 6.7, 7.4, 8.0], "rev-vdW-DF2": [4.5, 5.8, 6.8, 7.4], "optB88-vdW": [4.3, 5.7, 6.6, 7.3], "HSE06-D3(BJ)": [4.0, 5.4, 6.4, 7.1], "ωB97M-V": [3.1, 4.7, 5.8, 6.6], "spread": [2.4, 2.0, 1.6, 1.4]}}, "log10_rate_per_site_per_second_if_it_were_the_only_reaction": {"r²SCAN+rVV10": [-10.4, -11.2, -11.7, -12.1], "rev-vdW-DF2": [-14.8, -14.7, -14.7, -14.7], "optB88-vdW": [-12.8, -13.1, -13.3, -13.5], "HSE06-D3(BJ)": [-9.4, -10.4, -11.1, -11.5], "ωB97M-V": [-11.9, -12.4, -12.8, -13.0], "spread": [5.4, 4.3, 3.6, 3.2]}}]}, "run_times": ["placing of the adsorbate's starts, by geometry alone: 3 s on 4 vCPUs (AMD EPYC).", "relaxations with a learned potential, and not DFT, 2 runs (141 atoms): 4 to 55 s each on one shared H100.", "anneals by molecular dynamics, and relaxations with a learned potential, and not DFT, 3 runs (139 to 141 atoms): 25 to 76 s each on one shared H100.", "search for poses with the learned potential PET-MAD-S 1.6.0 and D3 (141 atoms): 2,643 s on 16 vCPUs (AMD EPYC).", "r²SCAN+rVV10 relaxation, with the learned potential PET-MAD choosing the steps, 12 runs (128 to 141 atoms): 71 to 226 s each on 16 vCPUs (AMD EPYC, Intel Xeon).", "r²SCAN+rVV10 single point, with a search for lower electronic states, 13 runs (128 to 141 atoms): 139 to 391 s each on 16 vCPUs (AMD EPYC, Intel Xeon).", "r²SCAN+rVV10 relaxation of a molecule in the DFT code, with the learned potential PET-MAD choosing the steps, 2 runs (2 to 13 atoms): 31 to 85 s each on 8 vCPUs (AMD EPYC, Intel Xeon).", "r²SCAN+rVV10 single point of a molecule in the DFT code, with a search for lower electronic states, 2 runs (2 to 13 atoms): 32 to 46 s each on 8 vCPUs (AMD EPYC, Intel Xeon).", "search for the step's paths with the learned potential PET-MAD and D3(BJ) (141 atoms): 8,828 s on 16 vCPUs (AMD EPYC).", "first guesses at the step's saddles with the learned potential PET-MAD and D3(BJ) (141 atoms): 378 s on 16 vCPUs (Intel Xeon).", "searches for saddles and their ends with a learned potential, and not DFT, 3 runs (141 atoms): 51 to 653 s each on one shared H100.", "turning groups about their bonds, with no energies: 3 s on 4 vCPUs (Intel Xeon).", "checks of the proposed structures with the learned potential PET-MAD and D3(BJ) (141 atoms): 278 s on 8 vCPUs (AMD EPYC).", "r²SCAN+rVV10 search for saddles and their ends in the DFT code, with the learned potential PET-MAD choosing the steps, 2 runs (141 atoms): 1,380 to 1,647 s each on 32 vCPUs (AMD EPYC, Intel Xeon).", "rev-vdW-DF2 single point of a molecule in the DFT code, with a search for lower electronic states, 2 runs (2 to 13 atoms): 14 to 25 s each on 8 vCPUs (AMD EPYC).", "optB88-vdW single point of a molecule in the DFT code, with a search for lower electronic states, 2 runs (2 to 13 atoms): 15 to 25 s each on 8 vCPUs (AMD EPYC).", "HSE06-D3(BJ) single point of a molecule in the DFT code, with a search for lower electronic states (13 atoms): 9 s on one H200.", "ωB97M-V single point of a molecule in the DFT code, with a search for lower electronic states (13 atoms): 17 s on one H200.", "HSE06-D3(BJ) single point of a molecule in the DFT code, with a search for lower electronic states (2 atoms): 16 s on 8 vCPUs (AMD EPYC).", "ωB97M-V single point of a molecule in the DFT code, with a search for lower electronic states (2 atoms): 46 s on 8 vCPUs (Intel Xeon).", "rev-vdW-DF2 single point, with a search for lower electronic states, 2 runs (128 to 141 atoms): 103 to 134 s each on 16 vCPUs (AMD EPYC, Intel Xeon).", "optB88-vdW single point, with a search for lower electronic states, 2 runs (128 to 141 atoms): 136 to 172 s each on 16 vCPUs (Intel Xeon).", "HSE06-D3(BJ) single point, with a search for lower electronic states, 2 runs (128 to 141 atoms): 498 to 1,534 s each on 16 vCPUs (AMD EPYC, Intel Xeon).", "ωB97M-V single point, with a search for lower electronic states, 2 runs (128 to 141 atoms): 1,461 to 2,398 s each on 16 vCPUs (AMD EPYC, Intel Xeon).", "rev-vdW-DF2 single points on 4 structures in the DFT code, with a search for lower electronic states (141 atoms): 408 s on 16 vCPUs (Intel Xeon).", "optB88-vdW single points on 4 structures in the DFT code, with a search for lower electronic states (141 atoms): 428 s on 16 vCPUs (Intel Xeon).", "HSE06-D3(BJ) single points on 4 structures in the DFT code, with a search for lower electronic states (141 atoms): 2,427 s on 16 vCPUs (AMD EPYC).", "ωB97M-V single points on 4 structures in the DFT code, with a search for lower electronic states (141 atoms): 8,265 s on 16 vCPUs (AMD EPYC).", "rev-vdW-DF2 single points on 3 structures in the DFT code, with a search for lower electronic states (141 atoms): 667 s on 16 vCPUs (Intel Xeon).", "optB88-vdW single points on 3 structures in the DFT code, with a search for lower electronic states (141 atoms): 205 s on 16 vCPUs (AMD EPYC).", "HSE06-D3(BJ) single points on 3 structures in the DFT code, with a search for lower electronic states (141 atoms): 3,051 s on 16 vCPUs (Intel Xeon).", "ωB97M-V single points on 3 structures in the DFT code, with a search for lower electronic states (141 atoms): 9,168 s on 16 vCPUs (Intel Xeon).", "r²SCAN+rVV10 force constants by finite differences in the DFT code, 7 runs (128 to 141 atoms): 85 to 1,815 s each on 16 vCPUs (AMD EPYC, Intel Xeon).", "r²SCAN+rVV10 force constants by finite differences in the DFT code, 2 runs (2 to 13 atoms): 69 to 432 s each on 8 vCPUs (AMD EPYC, Intel Xeon)."]}